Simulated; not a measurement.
{"formula": "Na2PbNpO6", "space_group": "P2_1/c", "property": "relaxed structure and formation energy", "method": {"name": "r²SCAN", "program": "dft", "known_error": "On compounds of Pa to Cm in our tests, with or without rVV10, it missed over 50 measured formation enthalpies by 0.07 to 0.08 eV per atom and 147 volumes by 2.2% on average."}, "notes": ["A learned potential took the relaxation's first steps, and DFT finished it. No distortion of lower symmetry was looked for, except any that an order of spins or orbitals brings, so the crystal may be unstable against one.", "The values with spin–orbit coupling rest on a further run, with no atom moved and the spins started along c. All the others leave it out. With Pa to Cm we haven't tested the coupling's effect on the formation energy against measurement, and it can differ much between functionals and between programs.", "The hull is built from a list of measured and predicted phases of these elements, in the same method. Most of those were relaxed by a learned potential and then loosely by DFT, which in a few left the potential's cell as it was.", "In our tests the cohesive energies of Th to Cm missed by up to 1 eV per atom.", "Without spin–orbit coupling, which lowers free atoms of Tl, Pb, Bi and Po, the cohesive energy is too high.", "A label such as O1 counts that element's sites, in the structure's order.", "The formation energy is relative to bcc Na, fcc Pb, α-Np and O₂ molecules.", "Our list of phases has no other structure of this formula, so none was compared.", "A partly filled 5f shell has several states in r²SCAN, and a calculation can end in one that is up to 0.1 eV per atom above the lowest, with another gap and another ranking of the magnetic orders.", "The moments on neptunium are the spins alone, without the orbital moment, which opposes the spin and is usually as large or larger. The real moments on neptunium, and their order, may be quite different, or they may vanish.", "Neptunium has no stable isotope, so this crystal is radioactive.", "With spin–orbit coupling a gap in r²SCAN is usually too narrow, so it needn't be nearer the real one than the gap without.", "r²SCAN can choose the wrong magnetic order, or give one to a crystal that really has none."], "values": {"formation_energy_eV_per_atom": -2.138, "energy_above_hull_meV_per_atom": 26, "cohesive_energy_eV_per_atom": 4.78, "band_gap_eV": 1.4, "gap_is_direct": true, "least_direct_gap_eV": 1.4, "density_g_per_cm3": 7.29, "volume_Å3_per_atom": 13.35, "magnetic_order": "antiferromagnetic", "kind_of_order_is_decided_in_this_method": true, "net_moment_μB_per_formula_unit": 0.0, "formation_energy_with_spin_orbit_eV_per_atom": -2.141, "band_gap_with_spin_orbit_eV": 1.25, "dimensions_of_bonding": 3, "is_polar": false, "nearest_neighbours_Å": {"Np–O": 2.05, "Pb–O": 2.16, "Na–O": 2.36}, "neighbours": {"Na": "8 O at 2.36 to 2.89 Å [2 more O at 3.38 to 3.41 Å]", "Pb": "6 O (2 at 2.16, 2 at 2.17 and 2 at 2.18 Å) [PbO₆ octahedron]", "Np": "6 O (2 at 2.05, 2 at 2.06 and 2 at 2.07 Å) [NpO₆ octahedron]", "O1": "1 Np at 2.06 Å, 1 Pb at 2.16 Å and 3 Na (1 at 2.39, 1 at 2.76 and 1 at 2.85 Å)", "O2": "1 Np at 2.05 Å, 1 Pb at 2.18 Å and 3 Na (1 at 2.39, 1 at 2.74 and 1 at 2.89 Å)", "O3": "1 Np at 2.07 Å, 1 Pb at 2.17 Å and 2 Na at 2.36 and 2.53 Å"}, "shortest_distances_of_other_pairs_Å": {"Na–Pb": 3.34, "Na–Np": 3.35, "Na–Na": 3.98}, "lowest_mixture_of_other_formulas": [{"formula": "Na2NpO4", "space_group": "Pbam", "share_of_atoms": 0.7, "formation_energy_eV_per_atom": -2.678, "structure_is_by_analogy": true}, {"formula": "PbO2", "space_group": "P4_2/mnm", "share_of_atoms": 0.3, "formation_energy_eV_per_atom": -0.964, "structure_is_from": "the Materials Project"}], "energy_above_that_mixture_meV_per_atom": 26}, "structure": {"cell": {"a": 5.667, "b": 5.808, "c": 9.89, "beta": 124.86}, "sites": [["Na", "4e", 0.2394, 0.0425, 0.7488], ["Pb", "2a", 0, 0, 0], ["Np", "2d", 0.5, 0, 0.5], ["O", "4e", 0.1546, 0.1947, 0.4498], ["O", "4e", 0.2565, 0.7094, 0.4459], ["O", "4e", 0.3566, 0.0352, 0.2564]], "relaxed_in": "r²SCAN", "before_relaxation": {"source": "a calculated one from the Alexandria database", "space_group": "P2_1/c", "cell": {"a": 5.752, "b": 5.886, "c": 10.033, "beta": 124.85}, "sites": [["Na", "4e", 0.2401, 0.038, 0.7487], ["Pb", "2a", 0, 0, 0], ["Np", "2d", 0.5, 0, 0.5], ["O", "4e", 0.16, 0.1952, 0.4514], ["O", "4e", 0.2565, 0.7125, 0.4473], ["O", "4e", 0.3555, 0.0326, 0.2583]]}}, "notes_on_the_results": {"notes": ["Through its 8 O, Na shares faces with 1 Pb and 1 Np, edges with 4 Na, 2 Pb and 2 Np, and corners with 6 Na, 1 Pb and 1 Np. Through its 6 O, Pb shares faces with 2 Na, edges with 4 Na, and corners with 2 Na and 6 Np. Through its 6 O, Np shares faces with 2 Na, edges with 4 Na, and corners with 2 Na and 6 Pb.", "The band gap is direct, at the zone-boundary point k = (0, 0.5, 0.5). r²SCAN puts the filled 5f levels of neptunium too high and the empty ones too low, so the real gap may be much wider than r²SCAN's, as it was by 1.5 to 2 eV in our tests of three dioxides. Here k is in the reciprocal axes of the conventional cell."]}, "run_times": {"relaxation_and_ground_state": ["The learned potential PET-OMat, first guess at the structure, which DFT may not use (20 atoms): 7 s on 4 vCPUs (AMD EPYC).", "r²SCAN single point, 5 runs (20 atoms): from 15 s (36 k-points, light settings) to 59 s (36 k-points, spin-polarised) on 4 vCPUs (Intel Xeon), summing to 3.8 min.", "r²SCAN single point, 17 runs (spin-polarised): from 20 s (20 atoms, 36 k-points, light settings) to 99 s (20 atoms, 150 k-points) on 16 vCPUs (Intel Xeon), summing to 15 min.", "r²SCAN relaxation (20 atoms, 36 k-points, spin-polarised, 7 steps): 76 s on 16 vCPUs (Intel Xeon).", "r²SCAN single point with band energies, 4 runs (20 atoms, spin-polarised): from 21 s (24 k-points, bands at 10 k-points) to 1.9 min (150 k-points, bands at 149 k-points) on 16 vCPUs (Intel Xeon), summing to 5.5 min.", "r²SCAN+SOC single point with band energies, 2 runs (20 atoms, 24 k-points): 1.7 min (bands at 10 k-points) and 9.3 min (with a search for the band edges over many further k-points) on 16 vCPUs (Intel Xeon).", "Together these used 8.9 vCPU-hours."]}}